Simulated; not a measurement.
{"formula": "NbCrPt2", "space_group": "P4/mmm", "property": "magnetic ground state among collinear orders", "method": {"name": "r²SCAN", "program": "dft", "known_error": "On metals of V to Ni other than oxides and halides in our tests, it told rightly whether a magnet has a net moment or is an antiferromagnet in 82 of 96, made strong magnets' net moments 14% too large on average, and gave moments to 13 of 22 that have no magnetic order. Its competing phases and elements may have used any of our builds. Put on one zero, their energies agreed within 0.13 meV per atom in nine of ten, but about one magnetic run in fifty ended in another state."}, "notes": ["The moments are spins alone, and a site's is that within a sphere whose radius is about 0.4 of its atom's shortest bond.", "The values with spin–orbit coupling rest on a further run, with no atom moved and the spins started along c. All the others leave it out.", "Moments that are too large can reverse the polarisation's sign, as they do in iron.", "r²SCAN puts the magnetic metals Cr, Fe and Co too low in energy beside many of their compounds, so one that has been made can seem unstable, most of all where that element is among its competing phases.", "In our tests r²SCAN made most magnetic metals' net moments too large, a few by over half. A weak moment can be several times too large, and even a large one may not be real."], "caution": "Some of these results are doubtful; see the notes after them.", "structure": {"cell": {"a": 3.91, "c": 3.981}, "sites": [["Nb", "1a", 0, 0, 0], ["Cr", "1c", 0.5, 0.5, 0], ["Pt", "2e", 0, 0.5, 0.5]], "relaxed_in": "r²SCAN", "starting_structure": "a calculated one from the Alexandria database"}, "values": {"magnetic_order": "ferrimagnetic", "kind_of_order_is_decided_in_this_method": true, "net_moment_μB_per_formula_unit": 2.02, "magnetisation_T": 0.39, "site_moments_μB": {"Nb": -0.63, "Cr": 2.72}, "spin_polarisation_at_fermi_level_percent": -5, "with_spin_orbit": {"sizes_of_spin_moments_μB": {"Nb": 0.62, "Cr": 2.69}, "net_spin_moment_μB_per_formula_unit": 2.0}, "without_it_on_the_same_k_points": {"sizes_of_spin_moments_μB": {"Nb": 0.63, "Cr": 2.73}, "net_spin_moment_μB_per_formula_unit": 2.03}, "list_of_orders": [{"order": "parallel spins on Cr with Nb opposed", "energy_meV_per_magnetic_atom": 0}, {"order": "spins opposed in none of the Cr–Cr pairs at 3.91 Å and half at 3.98 Å", "energy_meV_per_magnetic_atom": 62}, {"order": "spins opposed in all of the Cr–Cr pairs at 3.91 Å and none at 3.98 Å", "energy_meV_per_magnetic_atom": 136}, {"order": "spins opposed in none of the Cr–Cr pairs at 3.91 Å and all at 3.98 Å", "energy_meV_per_magnetic_atom": 139}]}, "ground_state": {"method": "r²SCAN", "program": "dft", "energy_above_hull_meV_per_atom": 81}, "notes_on_the_results": {"notes": ["By their coarse meshes of k-points, the list's energies can be several meV off.", "The polarisation is averaged over about 0.1 eV, and is negative since it favours the minority spin.", "This is the lowest state found from nine collinear starts. The list's distances and energies, per Cr, are from rougher runs with fewer k-points, on the structure relaxed from parallel spins. With the two compared states relaxed and with the full k-points, the best other state of short period whose large spins aren't parallel (spins opposed in none of the pairs at 3.91 Å and all at 3.98 Å) lies 137 meV per Cr higher. An order that turns over less often, as with two layers up and two down, or unevenly, as with one spin in four, lies closer to parallel spins, at +60 meV per Cr with the full k-points, but isn't counted as the best other state. The list leaves out further states, from +166 up."]}}